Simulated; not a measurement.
{"formula": "ZrTaRu2Si2", "space_group": "Pm", "property": "Mössbauer parameters", "of": {"nucleus": "99Ru"}, "method": {"name": "r²SCAN", "program": "dft", "known_error": "In our tests its isomer shifts missed 11 measured ones by 0.06 mm/s on average, of a range of 1.9."}, "notes": ["The parameters are for atoms at rest. Velocities are for the γ ray of 89.4 keV. The coupling is eQVzz, for the excited level's tabulated quadrupole moment Q of +231 mb (Stone, IAEA, INDC(NDS)-0833, 2021). A site's number counts its element's sites in the structure's order.", "The isomer shift is against Ru metal, from the density at the nucleus by a straight line that is fitted to the measured shifts of 11 sites. Four of those are complex ions, which we calculated in salts of our own choice. We haven't compared this nucleus's calculated couplings with measured ones.", "Spin–orbit coupling is left out, which can move the gradients at and beside Ta. In our tests it moved some heavy elements' by next to nothing, and Bi's in Bi₂Se₃ by over half.", "Where the asymmetry is near 1, the signs and Vzz's axis say little."], "caution": "Some of these results are doubtful; see the notes after them.", "structure": {"cell": {"a": 6.509, "b": 3.767, "c": 11.162, "beta": 90.34}, "sites": [["Zr", "1a", 0, 0, 0], ["Zr", "1a", 0.0007, 0, 0.5787], ["Zr", "1a", 0.4988, 0, 0.4988], ["Ta", "1a", 0.3637, 0, 0.7929], ["Ta", "1a", 0.5015, 0, 0.0808], ["Ta", "1a", 0.8591, 0, 0.2876], ["Ru", "1b", 0.0369, 0.5, 0.7924], ["Ru", "1b", 0.1634, 0.5, 0.1659], ["Ru", "1b", 0.1639, 0.5, 0.4107], ["Ru", "1b", 0.5323, 0.5, 0.2855], ["Ru", "1b", 0.6626, 0.5, 0.914], ["Ru", "1b", 0.6654, 0.5, 0.668], ["Si", "1a", 0.277, 0, 0.2852], ["Si", "1a", 0.7777, 0, 0.7891], ["Si", "1b", 0.2922, 0.5, 0.6278], ["Si", "1b", 0.2961, 0.5, 0.9581], ["Si", "1b", 0.7851, 0.5, 0.124], ["Si", "1b", 0.7893, 0.5, 0.4513]], "relaxed_in": "r²SCAN", "starting_structure": "a calculated one from the Materials Project"}, "values": {"sites": {"Ru1": {"isomer_shift_mm_per_s": -0.2, "quadrupole_coupling_mm_per_s": -0.11, "Vzz_1e21_V_per_m2": -1.4, "asymmetry": 0.81, "Vzz_axis": "at 47° to its shortest bond (to Si)"}, "Ru2": {"isomer_shift_mm_per_s": -0.21, "quadrupole_coupling_mm_per_s": 0.24, "Vzz_1e21_V_per_m2": 3.15, "asymmetry": 0.9, "Vzz_axis": "at 87° to its shortest bond (to Si)"}, "Ru3": {"isomer_shift_mm_per_s": -0.22, "quadrupole_coupling_mm_per_s": -0.2, "Vzz_1e21_V_per_m2": -2.56, "asymmetry": 0.09, "Vzz_axis": "at 50° to its shortest bond (to Si)"}, "Ru4": {"isomer_shift_mm_per_s": -0.2, "quadrupole_coupling_mm_per_s": 0.01}, "Ru5": {"isomer_shift_mm_per_s": -0.2, "quadrupole_coupling_mm_per_s": 0.03}, "Ru6": {"isomer_shift_mm_per_s": -0.21, "quadrupole_coupling_mm_per_s": -0.18, "Vzz_1e21_V_per_m2": -2.26, "asymmetry": 0.09, "Vzz_axis": "at 51° to its shortest bond (to Si)"}}, "mean_isomer_shift_mm_per_s": -0.2}, "ground_state": {"method": "r²SCAN", "program": "dft", "energy_above_hull_meV_per_atom": 26, "magnetic_order": "none"}, "notes_on_the_results": {"notes": ["At Ru3, a coarser mesh of k-points changes the quadrupole coupling by 0.02 mm/s.", "At Ru4, a coarser mesh of k-points changes the quadrupole coupling by 0.01 mm/s.", "So its gradient, in 10²¹ V/m², isn't given as a value: Vzz = +0.110 at 28° to its shortest bond (to Si) and η = 0.49.", "At Ru5, a coarser mesh of k-points changes the quadrupole coupling by 0.02 mm/s.", "So its gradient, in 10²¹ V/m², isn't given as a value: Vzz = +0.42 towards a neighbouring Si and η = 0.92.", "By Löwdin's projections, Ru2's d orbitals hold 7.42 electrons, and dxy + dx²−y² − (dxz + dyz)/2 − dz² is +0.10, with z along the axis of Vzz; Ru3's d orbitals hold 7.42 electrons, and dxy + dx²−y² − (dxz + dyz)/2 − dz² is +0.14, with z along the axis of Vzz; Ru6's d orbitals hold 7.43 electrons, and dxy + dx²−y² − (dxz + dyz)/2 − dz² is +0.13, with z along the axis of Vzz. These counts move charge from anions to cations, so they compare only between sites with like neighbours, and to about 0.03 electron. A positive imbalance makes Vzz more positive, but uneven p orbitals, which aren't counted, often outweigh it."]}, "run_times": {"this_property": ["r²SCAN single point with electric field gradients, 2 runs (18 atoms): 31 s (336 k-points) and 69 s (672 k-points) on 16 vCPUs (AMD EPYC).", "r²SCAN single point (18 atoms, 336 k-points): 47 s on 16 vCPUs (AMD EPYC).", "Together these used 39 vCPU-minutes."]}}